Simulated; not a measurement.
{"formula": "Be2PN3", "space_group": "Cmc2_1", "property": "point defect", "of": {"defect": "interstitial N"}, "method": {"name": "r²SCAN supercell at one k-point, searched from several starting structures in PBEsol, corrected for its size, and set against HSE06's band edges", "program": "VASP 6.6.1, with our DFT code for the band edges and the permittivity, and pydefect 0.10.1 for the correction"}, "notes": ["Charges from +5 to −3 were calculated, in a supercell of 96 atoms whose images lie 9.7 Å apart. There, at one mean-value k-point, away from Γ, VASP relaxed 30 defect structures with PBEsol, and then, with r²SCAN, the best at each charge that the defect held. A relaxation stops, often at its first step in the second functional, once it is predicted to gain under 4 meV more in the first or 8 meV in the second, and that gain is counted. One that runs out of steps may have up to 50 meV left. The size correction (after Kumagai and Oba) uses a static permittivity of 8.3 to 9.4 by axis.", "N₂ is taken as no richer than at 1000 K and 1 bar, and all else is at 0 K.", "The remaining notes are on the crystal's structure and ground state.", "The gap in r²SCAN is typically 20 to 30% too narrow, by our tests."], "caution": "Some of these results are doubtful; see the notes after them.", "values": {"host_band_gap_eV": 6.33, "stable_charges": [2, 1, 0, -1, -3], "transition_levels": [{"charges": "+2/+1", "above_valence_band_eV": 1.7, "below_conduction_band_eV": 4.63}, {"charges": "+1/0", "above_valence_band_eV": 1.74, "below_conduction_band_eV": 4.59}, {"charges": "0/-1", "above_valence_band_eV": 2.65, "below_conduction_band_eV": 3.68}, {"charges": "-1/-3", "above_valence_band_eV": 5.69, "below_conduction_band_eV": 0.64}], "formation_energy_with_fermi_level_at_valence_band_top_eV": {"+4": 3.71, "+3": 3.82, "+2": 3.69, "+1": 5.39, "0": 7.12, "-1": 9.77, "-2": 16.2, "-3": 21.14}, "formation_energy_with_fermi_level_in_mid_gap_eV": 6.6, "growth_for_these_energies": {"favours_the_defect": "most", "chemical_potentials_from_elements_at_0_K_eV": {"N": -1.03}, "in_equilibrium_with": ["N₂ gas at 1000 K and 1 bar"]}, "opposite_growth": {"chemical_potentials_from_elements_at_0_K_eV": {"N": -1.68}, "in_equilibrium_with": ["solid Be₃N₂ from the Materials Project", "solid BeP₂ from the Materials Project"], "adds_to_formation_energy_eV": 0.65}, "unpaired_electrons": {"+2": 1, "+1": 0, "0": 1, "-1": 0, "-3": 0}, "capture_of_a_carrier": {"charge_before": 0, "captures": "electron", "zero_phonon_line_eV": 3.68, "relaxation_energy_eV": 0.9, "mean_phonon_energy_meV": 123, "huang_rhys_factor": 7.3, "classical_barrier_to_nonradiative_capture_eV": 2.16, "emission_peak_if_radiative_eV": 2.78, "emission_width_at_300_K_eV": 0.79}}, "structure": {"cell": {"a": 8.428, "b": 4.873, "c": 4.564}, "sites": [["Be", "8b", 0.1714, 0.1613, 0], ["P", "4a", 0, 0.3236, 0.484], ["N", "4a", 0, 0.3509, 0.8554], ["N", "8b", 0.16, 0.1733, 0.3794]], "relaxed_in": "r²SCAN", "starting_structure": "a calculated one, made by putting other elements into a structure from the Materials Project or the Crystallography Open Database and relaxing it with the learned potential PET-OMat"}, "ground_state": {"method": "r²SCAN", "program": "our DFT code", "energy_above_hull_meV_per_atom": 0, "magnetic_order": "none"}, "notes_on_the_results": {"notes": ["Aligned by the mean electrostatic potential, HSE06's valence-band top lies 0.71 eV below r²SCAN's, and its conduction-band bottom 0.08 eV above r²SCAN's, whose gap is 5.53 eV with the supercell's settings. Unless it is said below, a deep level stays put while those edges move, so its depth changes by that edge's shift.", "The level (−1/−3) takes more than one electron at once (negative U), and there the charge −2 lies 0.74 eV higher.", "At a charge of −3, it has 2 Be at 1.56 to 1.69 Å and 2 P at 1.65 Å, and one N atom has moved 0.8 Å away from it. At a charge of −1, it has 1 N at 1.37 Å, 1 P at 1.61 Å and 1 Be at 1.64 Å. At a charge of 0, with one unpaired electron and 49% of the atoms' spin on one N, it has 1 N at 1.32 Å. At a charge of +1, it has 2 N at 1.51 to 1.54 Å and 1 Be at 1.55 Å, and one Be atom has moved 0.8 Å away from it. At a charge of +2, with one unpaired electron and 62% of the atoms' spin on one N, it has 2 N at 1.41 Å and 1 Be at 1.54 Å, and one Be atom has moved 1.0 Å away from it.", "At a charge of +3 it or the atoms near it can rearrange, but the best such structure that was found misses being stable by 0.14 eV where it comes nearest: it has 2 N at 1.29 to 1.42 Å, and one Be atom has moved 1.0 Å away from it.", "From its element at 0 K, whatever else that would form, it costs 1.03 eV less.", "At a charge of 0 the defect can capture an electron from the conduction-band bottom, which frees 3.68 eV. The atoms then move, by 1.9 amu^½ Å in mass-weighted distance, and give 0.90 eV to phonons, so the emission peaks at 2.78 eV. Of that relaxation, 0.27 eV is the correction for the cell's size, mostly for the ions' polarisation beyond it. The motion and its forces are only those within the cell. By the forces that set off that motion, the phonons' mean energy is 123 meV, and so the Huang–Rhys factor is 7.3. That makes the band 0.78 eV wide at half its height in the cold, and 0.79 eV at 300 K. The two states' parabolas cross 2.2 eV up, which is the classical barrier to capture without light. Any error in HSE06's gap passes into these energies. Stiff modes rule the phonons' mean energy, so the Huang–Rhys factor is a lower bound. The electron is taken from its band's edge, though by this method it first traps itself in this crystal, by perhaps 0.21 eV, which would lower the zero-phonon line by as much. In our tests in GaN, this method's emission peaks were 0.15 to 0.9 eV too low.", "With the Fermi level at the valence-band top, the formation energy is 5.09 eV at a charge of +5. By these runs that charge is never stable, and in a larger cell the defect may not keep it.", "The size correction reaches 3.8 eV, so the energy at a charge of +4, +3 and −3 is less sure. The charge +1 is stable by only 0.02 eV, which is within this method's error, so it may not be stable at all. Each charge's spin was chosen at a k-point that splits degenerate levels, and in PBEsol unless another came close there, so a higher one may be the true one. Only its likeliest places were calculated, so a lower one may have been missed. Only the nearest neighbours are listed, so longer bonds may be left out. HSE06 often makes so wide a gap too narrow, by a few tenths of an eV or, in the widest, by over 2 eV, so levels may lie further from one edge or both than is given, and one just inside the true gap may be missed. The edges' error also passes into the formation energies of charged states, and of those with a shallow or localised carrier."], "on_the_method": {"known_error": "This sort of defect wasn't checked systematically, but donors' levels deeper than 0.1 eV were 0.4 eV from measured ones on average, and anion vacancies' 0.6 eV; formation energies were 0.5 eV off for Schottky and Frenkel pairs, nearly all in halides, and a like calculation of neutral oxygen vacancies was 0.8 eV off."}}, "run_times": {"this_property": ["Our DFT code, r²SCAN single point (12 atoms, 90 k-points): 3 s on 4 vCPUs (AMD EPYC 9R45).", "Our DFT code, HSE06 single point with band energies (12 atoms, 64 k-points, bands at 4 k-points): 15 s on 16 vCPUs (AMD EPYC).", "Our DFT code, r²SCAN single point with band energies (12 atoms, 216 k-points, bands at 4 k-points): 4 s on 4 vCPUs (AMD EPYC 9R45).", "Our DFT code, r²SCAN DFPT Γ-point phonons, permittivity and Born charges with their ground state (12 atoms, 90 k-points, further k-points of its own for the field's response): 14 s on 16 vCPUs (AMD EPYC).", "pydefect, finite-size charge corrections, 44 runs: 2 to 4 s each on 4 vCPUs, summing to 93 s.", "Its runs, timed or not, include those on the perfect crystal, and any on an element, but not those behind its hull of competing phases."]}}